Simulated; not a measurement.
{"material": "amorphous SiO₂/largely crystalline HfO₂ with an oxide layer of 50% Mo and 50% Tm", "family": "dipole layers between amorphous silica and largely crystalline hafnia", "design": {"dopant": "Mo", "codopant": "Tm", "share": 50}, "added_cations_1e14_per_cm2": {"Mo": 3.63, "Tm": 3.63}, "method": "Learned potentials made this structure. NEP89 quenched the two films, and PET-MAD relaxed them, and then, with every mass set to 25 u, melted the middle of the stack at 5000 K, held it at 3200 K for 4.5 ps, cooled it to 1400 K in 9 ps and then to 100 K, and relaxed it. r²SCAN in our DFT code at 500 eV (PAW, Γ point, dipole correction) then relaxed it for up to 12 steps, towards 0.12 eV/Å. Atoms tagged 0 stayed where the potentials put them, and those tagged 2 moved as one body. The undoped stacks' and crystalline oxides' values were calculated beforehand in our DFT code, with the same PAW files. A threshold shift is the vacuum step of a blank, which is the same stack with a layer of HfO₂, less this stack's. The learned potential is poor for open 4f shells, so it melted Lu in place of Tm, and only the DFT relaxation tells the two apart. There Tm is trivalent, with its 4f electrons held in the core, so their levels are left out of the gap.", "check_against_measurements": "This method missed its check: for six elements, differences between mean shifts were 0.32 V off, where 0.25 was allowed and predicting no change gives 0.44. That supports a large change's direction, and not its size. The other quantities are unchecked. No measured shift was compared for Mo. No measured shift was compared for Tm.", "limits": "There is no silicon channel, gate metal or fixed charge, and the layer was put at the interface by hand. The potentials have no explicit long-range electrostatics. PET-MAD's energies favour large dipoles more than r²SCAN's do, so it probably exaggerates differences between layers. The slab's free faces can set its gap. The melt's height is fixed by an assumed volume for each oxide, which the added thickness mostly repeats.", "note": "This is one small glass. Its step scatters from glass to glass by 0.6 to 1.2 V, depending on the layer, so only the mean of many is a prediction. A state's shares are as our DFT code divides it among the atoms, and another division would give other shares.", "caution": "Some of these results are doubtful; see the notes after them.", "zero_of_the_shifts": "The blank only adds HfO₂ to HfO₂, which should shift nothing, yet its vacuum step lies 0.26 ± 0.05 V from that of the stack with no layer, for an unknown cause. So the zero of these shifts is unsure by about that much, and those from the blank were mostly more negative than the measured ones. This layer's mean shift is negative from the blank and positive from the stack with no layer, so the calculation doesn't show which way it moves a threshold.", "threshold_shift_of_all_cells_V": {"mean": -0.023, "standard_error": 0.073, "cells": 126, "mean_from_the_stack_with_no_layer": 0.239}, "r2SCAN": {"vacuum_step_hafnia_less_silica_eV": -2.025, "slab_gap_eV": 1.767, "highest_filled_state_shares": {"O": 0.96, "Si": 0.03, "Hf": 0.0, "Tm": 0.01, "Mo": 0.0}, "lowest_empty_state_shares": {"O": 0.37, "Si": 0.0, "Hf": 0.02, "Tm": 0.0, "Mo": 0.6}, "threshold_shift_V": 0.735, "largest_force_left_eV_per_angstrom": 0.112, "dopants": {"Mo": {"effective_coordination_number": 4.09, "oxygen_bond_angstrom": 1.807, "share_of_its_oxygens_on_Si": 0.06, "share_of_its_oxygens_on_Hf": 0.47}, "Tm": {"effective_coordination_number": 5.07, "oxygen_bond_angstrom": 2.199, "share_of_its_oxygens_on_Si": 0.3, "share_of_its_oxygens_on_Hf": 0.4}}, "Si_O_Si_bridges": 45, "oxygens_on_one_Si": 6, "O_O_bonds": 0}, "structure_from_the_learned_potentials": {"cell_angstrom": [10.5, 10.5, 30.0], "elements": "O O O Si O Si Si Si Si O O O Si O O Si O O Si O Si O O Si O Si O Si O Si O O O O O Si O O Si O Si O O O O O O Si O O O O O O O Si O Si Si Si Si O Si O O O O O Si O O O O Hf O Hf Hf O O O O O O O O O Hf Hf O O O Hf O Hf O O O O Hf O Hf O O O Hf O Hf Hf O O O O Hf Hf Hf O Hf Hf O Hf O O O Hf Hf Hf O O O Hf O Hf O O O O O O O O Hf O O O O O Tm O O O Tm Mo O O O O Tm Mo Mo O O O O Tm O O Mo O O O", "tags": "10100111100101111100001100001000111111010101001000010001111010110101010022122122122221112121112222212211211121221221111211112212122111212111122211111111111111111111111111", "positions_angstrom": [[2.912, 5.396, 10.322], [8.64, 5.703, 7.698], [1.351, 1.608, 9.94], [5.654, 4.928, 6.888], [6.681, 10.021, 8.998], [5.927, 0.936, 9.291], [0.457, 3.956, 12.105], [10.352, 9.181, 10.919], [1.7, 4.868, 9.44], [6.353, 4.644, 8.335], [8.553, 8.902, 7.58], [0.549, 2.356, 12.353], [1.719, 0.686, 8.679], [7.315, 8.477, 12.475], [7.339, 5.983, 11.795], [8.738, 8.475, 13.296], [4.639, 0.518, 10.209], [8.326, 2.484, 14.836], [2.967, 1.622, 6.11], [2.766, 3.223, 5.799], [8.082, 9.222, 9.077], [2.188, 3.916, 8.168], [7.786, 7.807, 9.858], [1.385, 1.244, 11.522], [8.873, 7.211, 5.551], [7.969, 4.474, 8.545], [9.904, 9.843, 5.539], [2.728, 4.519, 6.753], [9.563, 4.657, 12.461], [0.227, 0.651, 6.08], [0.451, 7.987, 6.921], [4.494, 1.259, 5.617], [7.403, 3.369, 12.305], [9.207, 9.934, 10.015], [8.42, 4.425, 10.066], [2.298, 8.341, 9.53], [9.812, 8.232, 12.089], [5.45, 7.594, 10.952], [8.563, 2.838, 6.157], [2.907, 1.222, 12.08], [8.208, 5.837, 6.127], [6.671, 2.037, 10.224], [2.876, 1.287, 7.704], [4.943, 3.726, 11.566], [8.455, 3.114, 7.771], [5.592, 3.574, 6.023], [0.707, 8.275, 9.894], [9.53, 8.482, 6.367], [0.432, 0.506, 7.696], [6.58, 5.996, 6.08], [1.726, 0.815, 5.418], [2.476, 9.895, 9.227], [4.114, 5.325, 7.014], [0.811, 6.047, 8.707], [7.326, 1.817, 5.742], [7.024, 7.468, 11.248], [4.38, 9.567, 12.516], [4.355, 0.534, 11.821], [4.268, 8.062, 11.947], [1.43, 6.865, 7.455], [6.112, 2.657, 11.648], [1.761, 5.754, 6.304], [8.169, 4.624, 11.651], [0.727, 4.156, 10.533], [8.563, 4.352, 5.472], [4.2, 6.946, 13.15], [5.712, 1.647, 7.856], [2.999, 8.008, 10.945], [5.797, 2.002, 6.285], [7.5, 8.322, 16.858], [2.737, 7.598, 8.085], [9.898, 2.016, 5.776], [8.109, 2.969, 22.769], [9.583, 9.968, 24.153], [1.36, 8.403, 20.879], [9.585, 2.968, 24.153], [1.746, 8.218, 23.05], [4.188, 8.281, 20.831], [0.379, 4.716, 24.521], [2.859, 6.468, 22.766], [7.852, 4.244, 16.934], [5.58, 6.47, 22.572], [8.438, 1.22, 24.582], [3.186, 4.718, 24.58], [8.107, 6.471, 22.77], [4.788, 5.416, 16.803], [5.441, 2.964, 20.412], [2.675, 8.34, 19.424], [0.378, 8.219, 24.524], [4.212, 4.592, 20.678], [5.578, 9.968, 22.572], [5.363, 9.926, 20.465], [4.241, 1.259, 20.34], [7.707, 8.066, 18.845], [0.332, 2.968, 22.565], [5.627, 1.218, 24.529], [2.861, 2.968, 22.765], [8.438, 8.22, 24.582], [4.332, 2.967, 24.156], [4.008, 9.744, 18.74], [6.996, 1.22, 23.057], [3.185, 1.219, 24.579], [4.121, 3.284, 18.567], [6.547, 10.034, 18.76], [6.997, 4.719, 23.056], [9.521, 1.318, 20.438], [5.17, 6.438, 20.532], [0.223, 10.093, 20.46], [0.33, 9.967, 22.566], [6.748, 4.683, 20.83], [0.33, 6.469, 22.567], [8.439, 4.721, 24.581], [7.786, 4.784, 18.963], [6.994, 8.22, 23.059], [1.748, 4.717, 23.05], [1.541, 1.187, 20.911], [2.727, 4.648, 19.215], [2.819, 1.194, 18.901], [9.371, 3.994, 19.7], [4.33, 9.968, 24.156], [1.489, 10.124, 18.868], [6.845, 2.786, 18.901], [1.546, 4.586, 20.824], [3.896, 3.326, 16.483], [1.747, 1.219, 23.049], [9.583, 6.469, 24.153], [6.37, 6.442, 18.946], [5.627, 4.718, 24.526], [1.571, 2.813, 18.861], [4.33, 6.467, 24.156], [5.582, 2.968, 22.571], [7.965, 1.008, 19.248], [2.306, 4.763, 17.011], [3.694, 1.319, 17.021], [3.185, 8.218, 24.578], [1.645, 7.475, 17.86], [0.378, 1.219, 24.521], [6.717, 1.147, 20.921], [6.756, 8.271, 20.799], [8.652, 1.418, 17.359], [0.318, 2.971, 20.478], [2.858, 9.969, 22.766], [8.107, 9.969, 22.769], [5.626, 8.218, 24.531], [4.622, 7.998, 15.896], [6.5, 6.124, 14.925], [8.537, 10.018, 16.043], [8.908, 7.242, 14.297], [5.544, 1.389, 12.515], [1.556, 4.642, 13.149], [8.448, 6.366, 16.043], [1.585, 4.697, 15.221], [8.826, 6.468, 18.317], [0.727, 10.296, 11.697], [2.444, 9.515, 15.997], [1.908, 6.757, 15.143], [4.955, 10.027, 16.784], [4.823, 6.328, 15.297], [1.446, 8.135, 16.229], [2.068, 2.986, 15.307], [9.081, 9.543, 19.334], [10.235, 8.559, 16.245], [10.406, 4.928, 15.549], [3.585, 5.055, 12.224], [3.711, 4.825, 14.656], [5.724, 3.03, 15.771], [7.418, 2.508, 16.226], [6.621, 0.664, 16.13], [3.506, 6.497, 19.221], [8.843, 9.88, 14.064]]}, "structure_after_r2SCAN": {"cell_angstrom": [10.5, 10.5, 30.0], "elements": "O O O Si O Si Si Si Si O O O Si O O Si O O Si O Si O O Si O Si O Si O Si O O O O O Si O O Si O Si O O O O O O Si O O O O O O O Si O Si Si Si Si O Si O O O O O Si O O O O Hf O Hf Hf O O O O O O O O O Hf Hf O O O Hf O Hf O O O O Hf O Hf O O O Hf O Hf Hf O O O O Hf Hf Hf O Hf Hf O Hf O O O Hf Hf Hf O O O Hf O Hf O O O O O O O O Hf O O O O O Tm O O O Tm Mo O O O O Tm Mo Mo O O O O Tm O O Mo O O O", "tags": "10100111100101111100001100001000111111010101001000010001111010110101010022122122122221112121112222212211211121221221111211112212122111212111122211111111111111111111111111", "positions_angstrom": [[2.907, 5.413, 10.256], [8.64, 5.703, 7.698], [1.356, 1.608, 9.944], [5.654, 4.928, 6.888], [6.681, 10.021, 8.998], [5.937, 0.938, 9.277], [0.454, 3.975, 12.053], [10.355, 9.204, 10.877], [1.688, 4.863, 9.41], [6.353, 4.644, 8.335], [8.553, 8.902, 7.58], [0.573, 2.384, 12.35], [1.719, 0.686, 8.679], [7.221, 8.475, 12.405], [7.342, 5.986, 11.778], [8.657, 8.756, 13.127], [4.629, 0.558, 10.185], [8.368, 2.579, 14.564], [2.967, 1.622, 6.11], [2.766, 3.223, 5.799], [8.082, 9.222, 9.077], [2.188, 3.916, 8.168], [7.803, 7.795, 9.832], [1.384, 1.249, 11.524], [8.873, 7.211, 5.551], [7.969, 4.474, 8.545], [9.904, 9.843, 5.539], [2.728, 4.519, 6.753], [9.552, 4.656, 12.444], [0.227, 0.651, 6.08], [0.451, 7.987, 6.921], [4.494, 1.259, 5.617], [7.358, 3.397, 12.293], [9.208, 9.958, 9.99], [8.425, 4.412, 10.061], [2.295, 8.335, 9.52], [9.744, 8.266, 12.025], [5.432, 7.541, 10.849], [8.563, 2.838, 6.157], [2.902, 1.205, 12.094], [8.208, 5.837, 6.127], [6.713, 2.001, 10.225], [2.876, 1.287, 7.704], [4.916, 3.674, 11.465], [8.455, 3.114, 7.771], [5.592, 3.574, 6.023], [0.707, 8.266, 9.891], [9.53, 8.482, 6.367], [0.432, 0.506, 7.696], [6.58, 5.996, 6.08], [1.726, 0.815, 5.418], [2.468, 9.896, 9.247], [4.114, 5.325, 7.014], [0.811, 6.047, 8.707], [7.326, 1.817, 5.742], [7.006, 7.441, 11.183], [4.431, 9.576, 12.442], [4.356, 0.558, 11.79], [4.304, 8.084, 11.872], [1.43, 6.865, 7.455], [6.111, 2.64, 11.612], [1.761, 5.754, 6.304], [8.159, 4.617, 11.632], [0.709, 4.15, 10.486], [8.563, 4.352, 5.472], [4.299, 6.998, 13.106], [5.712, 1.647, 7.856], [2.988, 7.996, 10.948], [5.797, 2.002, 6.285], [7.571, 8.474, 16.637], [2.737, 7.598, 8.085], [9.898, 2.016, 5.776], [8.026, 3.119, 22.438], [9.5, 10.118, 23.822], [1.298, 8.552, 20.523], [9.501, 3.118, 23.822], [1.662, 8.368, 22.719], [4.104, 8.447, 20.494], [0.295, 4.866, 24.19], [2.775, 6.618, 22.435], [7.832, 4.332, 16.657], [5.496, 6.62, 22.241], [8.354, 1.37, 24.251], [3.103, 4.868, 24.249], [8.024, 6.622, 22.439], [4.942, 5.38, 16.569], [5.369, 3.111, 20.091], [2.612, 8.513, 19.063], [0.295, 8.369, 24.193], [4.15, 4.763, 20.373], [5.495, 10.119, 22.242], [5.296, 10.08, 20.142], [4.178, 1.403, 20.034], [7.686, 8.197, 18.576], [0.249, 3.118, 22.234], [5.543, 1.368, 24.198], [2.777, 3.119, 22.434], [8.355, 8.371, 24.251], [4.249, 3.117, 23.825], [3.958, 9.912, 18.418], [6.912, 1.37, 22.726], [3.102, 1.369, 24.248], [4.055, 3.413, 18.291], [6.5, 10.156, 18.459], [6.914, 4.869, 22.725], [9.474, 1.467, 20.098], [5.088, 6.613, 20.209], [0.186, 10.255, 20.134], [0.246, 10.117, 22.236], [6.675, 4.814, 20.514], [0.247, 6.619, 22.236], [8.356, 4.871, 24.25], [7.713, 4.896, 18.667], [6.91, 8.37, 22.728], [1.664, 4.867, 22.719], [1.487, 1.357, 20.588], [2.677, 4.8, 18.936], [2.786, 1.367, 18.571], [9.294, 4.132, 19.411], [4.246, 10.118, 23.826], [1.44, 10.318, 18.542], [6.775, 2.905, 18.596], [1.466, 4.739, 20.514], [3.923, 3.458, 16.187], [1.663, 1.369, 22.719], [9.5, 6.619, 23.822], [6.322, 6.595, 18.653], [5.544, 4.868, 24.195], [1.516, 2.99, 18.522], [4.247, 6.617, 23.825], [5.498, 3.118, 22.241], [7.91, 1.129, 18.934], [2.3, 5.093, 16.769], [3.709, 1.47, 16.729], [3.102, 8.368, 24.247], [1.73, 7.895, 17.297], [0.294, 1.369, 24.19], [6.653, 1.286, 20.602], [6.674, 8.419, 20.504], [8.631, 1.538, 17.081], [0.262, 3.117, 20.145], [2.774, 10.119, 22.435], [8.023, 10.12, 22.438], [5.542, 8.368, 24.2], [4.838, 7.961, 15.787], [6.634, 6.136, 14.629], [8.605, 10.111, 15.644], [8.93, 7.88, 14.451], [5.535, 1.4, 12.514], [1.566, 4.741, 13.008], [8.456, 6.445, 15.836], [1.56, 4.93, 15.062], [8.791, 6.57, 18.045], [0.727, 10.295, 11.695], [3.0, 9.647, 15.372], [1.783, 6.999, 14.716], [4.98, 10.145, 16.478], [4.971, 6.358, 15.084], [1.685, 8.55, 15.655], [1.998, 3.207, 15.169], [9.04, 9.665, 19.075], [10.74, 9.525, 15.613], [10.366, 5.152, 15.351], [3.634, 5.094, 12.123], [3.713, 4.94, 14.495], [5.71, 3.101, 15.424], [7.413, 2.59, 15.924], [6.654, 0.766, 15.818], [3.409, 6.664, 18.89], [8.674, 10.275, 13.614]]}, "notes_on_the_results": {"known_limit": "Where our DFT code holds a lanthanide's 4f shell in the core, it uses pslibrary's PAW files with an added f projector. That projector was set by agreement with VASP, so a repeat in VASP isn't wholly independent. "}, "run_times": ["melt and quench of 2 cells with the learned potential PET-MAD, 64 runs (170 atoms): 2,460 to 6,256 s each on 4 vCPUs (AMD EPYC, Intel Xeon).", "r²SCAN relaxation in our DFT code, 127 runs (170 atoms): 142 to 1,276 s each on 16 vCPUs (AMD EPYC, Intel Xeon).", "HSE06 single point in our DFT code, 4 runs (170 atoms): 620 to 1,234 s each on 16 vCPUs (AMD EPYC, Intel Xeon)."]}